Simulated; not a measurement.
{"formula": "YAcWO6", "space_group": "P312", "property": "spin–orbit splittings at the band edges", "method": {"name": "r²SCAN with spin–orbit coupling", "program": "dft", "known_error": "In our tests on 11 semiconductors with no atom heavier than tellurium, r²SCAN's split-off energies were typically 5% under the measured ones (in Carrier and Wei, arXiv:cond-mat/0403409), while its gaps are usually too narrow, and its spin splittings have had only one test against measurement (Sakano et al., arXiv:1205.3005)."}, "notes": ["The bands, and so the gap, were made self-consistent with spin–orbit coupling, with no atom moved.", "Coordinates of k are in the reciprocal axes of the conventional cell.", "The remaining notes are on the crystal's structure and ground state.", "In a wide-gap oxide of Ti, V, Nb, Ta, Mo or W, the gap in r²SCAN is typically 0 to 15% below the measured edge of absorption, by our tests."], "values": {"r²SCAN_gap_without_the_coupling_eV": 3.65, "r²SCAN_gap_with_the_coupling_eV": 3.56, "valence_top_at": "near k = (0.01, 0, 0)", "conduction_bottom_at": "near k = (0.04, 0.02, 0)", "valence_spin_splitting_meV": 1, "valence_spin_splitting_coefficient_α_eV_Å": 0.05, "conduction_spin_splitting_meV": 24, "conduction_spin_splitting_coefficient_α_eV_Å": 0.17}, "structure": {"cell": {"a": 5.561, "c": 5.198}, "sites": [["Y", "1a", 0, 0, 0], ["Ac", "1d", "1/3", "2/3", 0.5], ["W", "1e", "2/3", "1/3", 0], ["O", "6l", 0.3744, 0.0545, 0.7898]], "relaxed_in": "r²SCAN", "starting_structure": "a calculated one from the Alexandria database"}, "ground_state": {"method": "r²SCAN", "program": "dft", "energy_above_hull_meV_per_atom": 79, "magnetic_order": "none"}, "notes_on_the_results": {"notes": ["Without the coupling, neither edge is a threefold level that lies clear of the other bands, so no split-off energy is given.", "Spins at the valence edge: the band's two branches lie within 1 meV of each other. Near Γ they part by 2αk, with a linear coefficient α of 0.05 eV Å across [0 0 1] and next to nothing along it. The spins point towards the point or away from it, in a radial pattern, one way where k lies along [0 0 1] and the other way where it lies across that. Their component along any one axis makes up at most 49% of their squared length, with each direction of k weighted by its splitting squared. Rashba's pattern makes up 0% of the spins' squared length, with the same weights.", "Spins at the conduction edge: the band's two branches lie 24 meV apart. The edge lies 0.072 Å⁻¹ from Γ, where time reversal makes them meet, and 5.8 meV lower than the band there. Near Γ they part by 2αk, with a linear coefficient α of 0.17 eV Å across [0 0 1] and 0.09 along it. The spins point towards the point or away from it, in a radial pattern, one way where k lies along [0 0 1] and the other way where it lies across that. Their component along any one axis makes up at most 44% of their squared length, with each direction of k weighted by its splitting squared. Rashba's pattern makes up 0% of the spins' squared length, with the same weights."]}, "run_times": {"this_property": ["r²SCAN+SOC single point with band energies (9 atoms, 80 k-points, with a search for the band edges over many further k-points): 91 s on 16 vCPUs (Intel Xeon)."]}}